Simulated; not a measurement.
{"formula": "AgCrF5", "space_group": "C2/m", "property": "magnetic ground state among collinear orders", "method": {"name": "r²SCAN+U (U = 1 eV on Cr)", "program": "dft", "known_error": "On oxides and halides with a U in our tests, it told rightly whether a magnet has a net moment or is an antiferromagnet in 158 of 184, missed measured ordered moments by 0.3 μB on average, and gave an order to 10 of 11 that really have none. Its competing phases and elements may have used one too. Put on one zero, their energies agreed within 0.13 meV per atom in nine of ten, but about one magnetic run in fifty ended in another state."}, "notes": ["The moments are spins alone, and a site's is that within a sphere whose radius is about 0.4 of its atom's shortest bond.", "A label such as F3 counts that element's sites, in the structure's order."], "caution": "Some of these results are doubtful; see the notes after them.", "values": {"magnetic_order": "antiferromagnetic", "kind_of_order_is_decided_in_this_method": true, "net_moment_μB_per_formula_unit": 0.0, "site_moments_μB": {"Ag": [0.55, -0.55], "Cr": [2.35, -2.35], "F3": [0.08, -0.08], "F2": [0.09, -0.09]}, "list_of_orders_from_another_structure_or_filling": [{"order": "spins opposed in all of the Ag–Cr pairs at 3.77 Å, none of the Cr–Cr pairs at 3.81 Å, none of the Ag–Cr pairs at 3.94 Å and none of the Ag–Ag pairs at 6.52 Å", "energy_meV_per_magnetic_atom": -38}, {"order": "the ground state's order (spins opposed in half of the Ag–Cr pairs at 3.77 Å, all of the Cr–Cr pairs at 3.81 Å, none of the Ag–Cr pairs at 3.94 Å and all of the Ag–Ag pairs at 6.52 Å)", "energy_meV_per_magnetic_atom": -34}, {"order": "spins opposed in 3/4 of the Ag–Cr pairs at 3.77 Å, half of the Cr–Cr pairs at 3.81 Å, none of the Ag–Cr pairs at 3.94 Å and half of the Ag–Ag pairs at 6.52 Å", "energy_meV_per_magnetic_atom": -34}, {"order": "Ag opposed to Cr (spins opposed in all of the Ag–Cr pairs at 3.77 Å, none of the Cr–Cr pairs at 3.81 Å, all of the Ag–Cr pairs at 3.94 Å and none of the Ag–Ag pairs at 6.52 Å)", "energy_meV_per_magnetic_atom": -21}, {"order": "spins opposed in half of the Ag–Cr pairs at 3.77 Å, all of the Cr–Cr pairs at 3.81 Å, all of the Ag–Cr pairs at 3.94 Å and all of the Ag–Ag pairs at 6.52 Å", "energy_meV_per_magnetic_atom": -14.3}, {"order": "parallel spins", "energy_meV_per_magnetic_atom": 0}]}, "structure": {"cell": {"a": 7.259, "b": 7.937, "c": 3.828, "beta": 116.25}, "sites": [["Ag", "2a", 0, 0, 0], ["Cr", "2b", 0, 0.5, 0], ["F", "2d", 0, 0.5, 0.5], ["F", "4g", 0, 0.2621, 0], ["F", "4i", 0.2088, 0, 0.7475]], "relaxed_in": "r²SCAN+U (U = 1 eV on Cr)", "starting_structure": "a calculated one from the Alexandria database"}, "ground_state": {"method": "r²SCAN+U", "program": "dft", "energy_above_hull_meV_per_atom": 33}, "notes_on_the_results": {"notes": ["By their coarse meshes of k-points, the list's energies can be several meV off.", "The runs in the list of orders had another structure, spin state or filling of the orbitals than the ground state, so their energies don't measure the coupling of its spins.", "The crystal's relaxation began in space group Immm with 7 atoms in the primitive cell, and didn't keep that symmetry.", "Spins are opposed in all of the Ag–Cr pairs at 3.63 Å and in all of the Ag–Ag pairs at 3.83 Å. The pairs that F bridges at over 140° are Cr–F–Cr at 3.83 Å (180°), all opposed; and Ag–F–Cr at 3.97 Å (180°), all parallel.", "This is the lowest state found from 14 collinear starts. The list's distances and energies, per Ag or Cr atom, are from rougher runs with fewer k-points, on the structure to which parallel spins first relaxed. With the two compared states relaxed and with the full k-points, this state lies 52 meV per Ag or Cr atom below parallel spins. The order that is lowest in the list was relaxed too, and ended clearly higher. The list leaves out further states, from −30 up. In the list, the states at −38, −21, −14.3 and 0 are metals.", "Parallel spins gain 46 meV per Ag or Cr atom by a distortion that changes the crystal's symmetry, to which an opposed order led, and the comparison allows for that.", "The electrons with a U may settle in several states, and this is the lowest that a search found in this cell.", "The crystal has moments on Ag, which has no U, and in our tests on such compounds the gap in r²SCAN+U was typically a third of HSE06's."]}}